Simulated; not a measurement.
{"formula": "LiEuIrH6", "space_group": "F-43m", "property": "band gap", "method": {"name": "HSE06, without phonons or spin–orbit coupling", "program": "our DFT code", "known_error": "In our tests on three rock-salt chalcogenides of divalent europium, HSE06's gap was 1 to 1.5 eV narrower than the measured one, and we have no test on its other compounds."}, "notes": ["The least direct gap is taken within one spin.", "With divalent europium this gap depends on the code: VASP's is usually about 0.3 eV narrower than our DFT code's.", "HSE06 with spin–orbit coupling isn't set up here for magnets.", "Spin–orbit coupling, which is left out, may change this gap.", "The remaining notes are on the crystal's structure and ground state.", "r²SCAN can make the volume of a compound of divalent Eu 5% too small.", "r²SCAN puts europium's filled 4f states too high, so the real gap may be much wider than r²SCAN's.", "r²SCAN can choose the wrong magnetic order, or give one to a crystal that really has none."], "values": {"band_gap_eV": 1.62, "gap_type": "indirect, but nearly direct", "valence_top_at": "L", "conduction_bottom_at": "X", "least_direct_gap_eV": 1.63, "least_direct_gap_at": "X", "band_gap_with_spin_orbit_eV": null}, "structure": {"cell": {"a": 7.211}, "sites": [["Li", "4a", 0, 0, 0], ["Eu", "4b", 0.5, 0.5, 0.5], ["Ir", "4c", 0.25, 0.25, 0.25], ["H", "24g", 0.018, 0.25, 0.25]], "relaxed_in": "r²SCAN", "starting_structure": "a calculated one, made by putting other elements into a structure from the Materials Project or the Crystallography Open Database and relaxing it with the learned potential PET-OMat"}, "ground_state": {"method": "r²SCAN", "program": "our DFT code", "energy_above_hull_meV_per_atom": 0, "band_gap_eV": 0.09, "band_gap_with_spin_orbit_eV": 0.0, "magnetic_order": "ferromagnetic"}, "notes_on_the_results": {"notes": ["Both edges belong to the majority spin."]}, "run_times": {"this_property": ["Our DFT code, HSE06 single point with band energies (9 atoms, 4×4×4 k-mesh, bands at 2 k-points, spin-polarised): 26 s on 16 vCPUs (Intel Xeon)."]}}